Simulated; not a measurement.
{"formula": "NiSi3P2", "space_group": "P1", "property": "Bader charges", "method": {"name": "r²SCAN, with Bader's analysis of the density", "program": "our DFT code", "known_error": "In our tests on over 100 crystals, our DFT code's and VASP's mean charges of an element differed by 0.01 e in the median, and by about 0.3 e at most, in perchlorates, where our DFT code's match a calculation with all the electrons."}, "notes": ["Sites are numbered by element in the order of the structure's list, and are given only where an element's atoms differ by 0.05 e or more.", "A Bader charge is not an oxidation state: in a salt it's usually smaller, and in an alloy it also counts how the atoms share the space.", "Our own script averages the atoms' charges, and gives any maximum of the density on a bond between two like atoms of a non-metal or metalloid to those atoms.", "Electrons between the atoms, as in an electride, count as an atom's unless the density has a maximum there."], "structure": {"cell": {"a": 4.709, "b": 5.372, "c": 7.864, "alpha": 92.11, "beta": 92.93, "gamma": 108.51}, "sites": [["Ni", "1a", 0, 0, 0], ["Ni", "1a", 0.1491, 0.2833, 0.4415], ["Si", "1a", 0.1958, 0.7326, 0.8462], ["Si", "1a", 0.3063, 0.0297, 0.2472], ["Si", "1a", 0.4903, 0.2982, 0.669], ["Si", "1a", 0.7238, 0.6192, 0.1101], ["Si", "1a", 0.8249, 0.2358, 0.1997], ["Si", "1a", 0.8297, 0.8963, 0.5126], ["P", "1a", 0.3292, 0.3876, 0.9261], ["P", "1a", 0.4324, 0.6653, 0.3302], ["P", "1a", 0.6549, 0.9761, 0.7687], ["P", "1a", 0.9509, 0.5442, 0.5979]], "relaxed_in": "r²SCAN", "starting_structure": "a calculated one from the Alexandria database"}, "values": {"mean_charges_e": {"Ni": -0.46, "Si": 1.11, "P": -1.44}, "charges_of_unlike_sites_e": {"Si1": 1.55, "Si2": 0.71, "Si3": 1.49, "Si4": 0.96, "Si5": 0.38, "Si6": 1.57, "P1": -1.45, "P2": -1.36, "P3": -1.46, "P4": -1.49}, "mean_basin_volumes_Å3": {"Ni": 13.4, "Si": 12.4, "P": 21.7}}, "ground_state": {"method": "r²SCAN", "program": "our DFT code", "energy_above_hull_meV_per_atom": 53, "magnetic_order": "none"}, "run_times": {"this_property": ["Our DFT code, r²SCAN single point with Bader charges (12 atoms, 486 k-points): 39 s on 16 vCPUs (AMD EPYC)."]}}